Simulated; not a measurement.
{"formula": "K3Ca2PaS6", "space_group": "C2/m", "property": "refractive index and optical absorption", "method": {"name": "r²SCAN+rVV10 by independent particles, moved to HSE06's gap, without excitons, local fields, phonons or spin–orbit coupling", "program": "dft", "known_error": "In our tests on 54 crystals with direct gaps over 1.2 eV, it missed the refractive index measured below the gap by 3% on average, while Abbe numbers were about a quarter too high, and absorption near the edge was often only half the measured."}, "notes": ["If p, d or f levels of Pa form a band edge, spin–orbit coupling mixes them, which can brighten a weak or forbidden transition, though not one that parity forbids, and can shrink the spread between polarisations. r²SCAN+rVV10 misplaces the f levels of Pa, so the transitions from or to them are unreliable.", "The onsets share the error of HSE06's gap. In our three tests on gaps that end in an empty f level, HSE06 without spin–orbit coupling lay 0 to 1.1 eV above the measured optical gap.", "Coordinates of k are in the reciprocal axes of the conventional cell.", "The remaining notes are on the crystal's structure and ground state.", "Few compounds of Pa have been made, so a missing competing phase is likelier than usual.", "The gap in r²SCAN+rVV10 is typically 20 to 30% too narrow, by our tests.", "With spin–orbit coupling a gap in r²SCAN+rVV10 is usually too narrow, so it needn't be nearer the real one than the gap without."], "caution": "Some of these results are doubtful; see the notes after them.", "values": {"refractive_index_at_long_wavelengths": 2.08, "electronic_permittivity": 4.32, "refractive_index_at_589_nm": 2.17, "refractive_index_at_589_nm_by_polarisation": {"perpendicular to the ab plane": 2.11, "along b": 2.19, "along a": 2.19}, "birefringence_at_long_wavelengths": 0.065, "birefringence_at_589_nm": 0.082, "abbe_number": 16, "onset_of_direct_absorption_at_1_per_μm_eV": 3.58, "onset_above_band_gap_eV": 0.02, "onset_of_direct_absorption_at_10_per_μm_eV": 3.88, "direct_absorption_at_589_nm_per_μm": 0, "efficiency_of_an_ideal_solar_cell_0.5_μm_thick_by_direct_absorption_percent": 0.7}, "structure": {"cell": {"a": 7.068, "b": 12.234, "c": 7.612, "beta": 108.01}, "sites": [["K", "2a", 0, 0, 0], ["K", "4g", 0, 0.3278, 0], ["Ca", "4h", 0, 0.1662, 0.5], ["Pa", "2d", 0, 0.5, 0.5], ["S", "4i", 0.2558, 0, 0.7059], ["S", "8j", 0.2253, 0.3429, 0.7048]], "relaxed_in": "r²SCAN+rVV10", "starting_structure": "a calculated one from the Alexandria database"}, "ground_state": {"method": "r²SCAN+rVV10", "program": "dft", "energy_above_hull_meV_per_atom": 0, "magnetic_order": "none"}, "notes_on_the_results": {"notes": ["Every transition is moved up by 1.09 eV, which makes the least direct gap 3.56 eV, as in HSE06. That is also its band gap.", "The transition across r²SCAN+rVV10's least direct gap, at the zone-boundary point k = (0, 1, 0.5), is weak: its Kane energy 2|p|²/m is 0.04 eV, as a mean over polarisations. The first transition at that point whose mean Kane energy is 1 eV or more lies 2.03 eV higher.", "Some polarisation reaches 1 per μm at 3.57 eV, and at 3.86 eV all of them do, a spread of 0.29 eV. The first polarisation lies at 5° from a and the last perpendicular to the ab plane, 85° apart. In between, the strongest absorption falls back to 0.36 per μm, at 3.74 eV.", "Up to 11 eV, the mean ε₂, smoothed by 0.1 eV, has peaks of 4.5 at 4.3 eV, 7.3 at 6.1 eV and 5.7 at 9.1 eV.", "Spin–orbit coupling, which is left out, narrows the least direct gap by 0.10 eV, and may move the onsets by as much."]}, "run_times": {"this_property": ["HSE06 single point with band energies (12 atoms, 36 k-points, bands at 4 k-points): 98 s on 16 vCPUs (AMD EPYC).", "r²SCAN+rVV10 single point with independent-particle optics (12 atoms, 63 k-points, 127 bands, k·p interpolation between the k-points): 90 s on 4 vCPUs (AMD EPYC).", "r²SCAN+rVV10 single point with independent-particle optics (12 atoms, 63 k-points, 1 k-point for the optics, 44 empty bands): 42 s on 4 vCPUs (AMD EPYC).", "Together these used 35 vCPU-minutes."]}}